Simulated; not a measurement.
{"formula": "CsMnAs", "space_group": "P4/nmm", "property": "electronic permittivity and Born charges", "method": {"name": "HSE06 perturbation theory, with the ions held, on the structure from r²SCAN+rVV10, in its magnetic order", "program": "dft", "known_error": "In our tests of HSE06 on 15 magnetic insulators, beside four in which it gave no value or didn't finish, the electronic permittivity was typically 6% from the measured one, and no crystal's mean error was much over 10%, except in two compounds of Eu, whose values were 20 and 51% too high, but no tested crystal was made of layers or chains."}, "notes": ["The indices and the reflectance, at normal incidence, hold well below the gap and above the vibrations, and the polarisability is by Clausius and Mossotti's relation. A single permittivity is a mean over directions, and the single index and the reflectance follow from the mean electronic permittivity. The principal indices are listed lowest first, and the birefringence is their spread.", "Tensors have x along a and y in the plane of a and b, and a Born tensor is that of the atom at its site's listed position, with a row for each direction of the field.", "The structure's stability wasn't tested in HSE06.", "The remaining notes are on the crystal's structure and ground state.", "Without a U, the gap in r²SCAN+rVV10 of a compound with moments on an open d shell can be several times too narrow.", "r²SCAN+rVV10 can choose the wrong magnetic order, or give one to a crystal that really has none."], "caution": "Some of these results are doubtful; see the notes after them.", "values": {"electronic_permittivity": 7.07, "refractive_index": 2.66, "principal_refractive_indices": [2.382, 2.787, 2.787], "birefringence": 0.405, "reflectance_below_the_gap": 0.206, "electronic_polarisability_Å3_per_formula_unit": 13.5, "electronic_permittivity_tensor": [[7.76, 0, 0], [0, 7.76, 0], [0, 0, 5.67]], "born_charges_e": [{"site": "Cs", "mean": 1.26, "tensor": [[1.21, 0, 0], [0, 1.21, 0], [0, 0, 1.37]]}, {"site": "Mn", "mean": 1.25, "tensor": [[1.72, 0, 0], [0, 1.72, 0], [0, 0, 0.32]]}, {"site": "As", "mean": -2.51, "tensor": [[-2.93, 0, 0], [0, -2.93, 0], [0, 0, -1.69]]}]}, "structure": {"origin_choice": 2, "cell": {"a": 4.388, "c": 8.78}, "sites": [["Cs", "2c", 0.25, 0.25, 0.3536], ["Mn", "2a", 0.75, 0.25, 0], ["As", "2c", 0.25, 0.25, 0.8412]], "relaxed_in": "r²SCAN+rVV10", "starting_structure": "a calculated one from the Materials Project"}, "ground_state": {"method": "r²SCAN+rVV10", "program": "dft", "energy_above_hull_meV_per_atom": 0, "magnetic_order": "antiferromagnetic"}, "notes_on_the_results": {"notes": ["Where the gap without exact exchange is narrow or closed, as it is here, HSE06's electronic permittivity can be far off."]}, "run_times": {"this_property": ["HSE06 single point (12 atoms, 32 k-points, spin-polarised): 28 s on 16 vCPUs (Intel Xeon).", "HSE06 DFPT permittivity and Born charges with their ground state (12 atoms, 32 k-points, 576-point k-mesh for the field's response in a reduced basis, 9-point k-mesh for the exact exchange in that response, spin-polarised): 61 min on 32 vCPUs (Intel Xeon).", "Together these used 33 vCPU-hours."]}}